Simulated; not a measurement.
{"formula": "Rb4KCe3Se8", "space_group": "R-3m", "property": "magnetic ground state among collinear orders", "method": {"name": "r²SCAN+rVV10", "program": "dft", "known_error": "On compounds of Ce, Yb and the actinides in our tests, it told rightly whether a magnet has a net moment or is an antiferromagnet in 29 of 41, and gave moments to 30 of 43 that have no magnetic order. Its competing phases and elements may have used any of our builds. Put on one zero, their energies agreed within 0.13 meV per atom in nine of ten, but about one magnetic run in fifty ended in another state."}, "notes": ["The moments are spins alone, and a site's is that within a sphere whose radius is about 0.4 of its atom's shortest bond.", "A label such as Se2 counts that element's sites, in the structure's order.", "The polarisation is averaged over about 0.1 eV.", "r²SCAN leaves the 4f electron of trivalent Ce at the Fermi level, which can make an insulator a metal. A partly filled 4f shell has several states in r²SCAN, and a calculation can end in one that is up to 0.1 eV per atom above the lowest.", "r²SCAN+rVV10 can give a metal moments that are too large, or that the real one lacks, and can choose the wrong order.", "The moment on Ce is the spin alone, without the orbital moment, which opposes the spin and is usually larger."], "caution": "Some of these results are doubtful; see the notes after them.", "structure": {"cell": {"a": 8.784, "c": 23.435}, "sites": [["Rb", "3a", 0, 0, 0], ["Rb", "9e", 0.5, 0, 0], ["K", "3b", 0, 0, 0.5], ["Ce", "9d", 0.5, 0, 0.5], ["Se", "6c", 0, 0, 0.2334], ["Se", "18h", 0.1531, 0.8469, 0.1004]], "relaxed_in": "r²SCAN+rVV10", "starting_structure": "a calculated one from the Alexandria database"}, "values": {"magnetic_order": "ferromagnetic", "kind_of_order_is_decided_in_this_method": false, "net_moment_μB_per_formula_unit": 1.0, "magnetisation_T": 0.022, "site_moments_μB": {"Ce": 0.43, "Se2": -0.03}, "spin_polarisation_at_fermi_level_percent": 100, "whole_band_gap_of_the_insulating_spin_eV": 1.48, "list_of_orders": [{"order": "spins opposed in none of the Ce–Ce pairs at 4.39 Å and all at 8.21 Å", "energy_meV_per_magnetic_atom": 0.0}, {"order": "parallel spins", "energy_meV_per_magnetic_atom": 0}, {"order": "spins opposed in 2/3 of the Ce–Ce pairs at 4.39 Å and 1/3 at 8.21 Å", "energy_meV_per_magnetic_atom": 0.4}, {"order": "spins opposed in 2/3 of the Ce–Ce pairs at 4.39 Å and 2/3 at 8.21 Å", "energy_meV_per_magnetic_atom": 0.5}]}, "ground_state": {"method": "r²SCAN+rVV10", "program": "dft", "energy_above_hull_meV_per_atom": 19}, "notes_on_the_results": {"notes": ["By their coarse meshes of k-points, the list's energies can be several meV off.", "The magnetic order is undecided, since the lowest states are too close to rank with confidence. One of them has opposed spins and no net moment, and the values are for another.", "This is the lowest state found from five collinear starts. The list's distances and energies, per Ce, are from rougher runs with fewer k-points, on the structure relaxed from parallel spins. With the full k-points, and relaxed only where that promised a gain, the best other state lies 0.1 meV per Ce higher. The list leaves out the state without moments, which lies at +93.", "The ground state's Fermi level lies less than 0.1 eV above a gap of about 0.6 eV, with 1 electron between them for every 16 atoms, and less than 0.1 eV below a gap of about 0.4 eV, with 2 holes between them for every 16 atoms. It is a half-metal, with its gap in the minority spin."]}}